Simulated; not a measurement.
{"film": "amorphous In–Zn oxide (In:Zn = 1:5)", "defect": "none", "method": "Plane-wave PAW DFT in VASP 6.6.1, with the potentials In_d, Ga_d_GW, Zn, O and H, at 450 eV, in a periodic amorphous cell of about 72 metal atoms, made self-consistent at the one k-point (¼, ¼, ¼). Each run begins with a rough one in PBEsol, which in a charged cell gives a BRMIX warning, as it starts from neutral atoms. Every run is a single point at a structure that r²SCAN relaxed in our DFT code, in a cell that a learned potential had quenched. r²SCAN and LAK are meta-GGAs, and HSE06 is a screened hybrid. A shift is a core electron's binding energy, as XPS sees it, less its element's mean in the perfect cell. An initial-state shift has no hole, and is that of the depth of r²SCAN's 1s level, for the metals too. A shift with the hole comes from the cost in total energy of taking an electron from one atom's O 1s, In 3d, Ga 2p or Zn 2p shell and out of the cell, while the valence electrons relax, without spin, and the atoms and the other core electrons are held. That cost less the 1s level's depth is set against its mean over eight O, or two atoms of that metal, drawn at random from the perfect cell, and the difference is added to the initial-state shift. So a cell's drawn atoms of one element have the same mean shift in every method, and the methods' agreement on the metals is partly by construction. The crystals were relaxed in r²SCAN in VASP, and then run likewise. In, Ga and Zn count as bonded to O within 2.65, 2.35 and 2.5 Å, and to H within 2.45, 2.2 and 2.25, and H to O within 1.3.", "film's_making": "The film is modelled by 6 cubic, periodic and stoichiometric cells of 150 atoms, with no surface and no hydrogen of their own. A learned potential cooled each from a melt, at 30 K/ps from 1,900 to 700 K, at no pressure. Most compositions were cooled more slowly, but those like this one then tend to crystallise. 2 more of this film's cells were dropped for beginning to crystallise. r²SCAN relaxed the cells to zero pressure, though a cube keeps a shear stress of about 1 GPa, and aged them: it put a vacancy (neutral, and +2) or a proton at each O, or a hydride beside each metal atom, relaxed, undid that and relaxed again, and kept any form that was over 0.04 eV lower with no O–O or metal–metal bond. A wider search can still find lower ones. A sputtered or ALD film isn't made so, and its structure may differ.", "known_errors": "An initial-state shift can have the wrong sign beside a defect: in our first 450 or so defects, r²SCAN's hole added 0.4 to 1.0 eV at a hydroxyl, and took 0.3 to 1.0 eV from a metal with trapped electrons, 0.2 ± 0.1 from a hydride's metal and 0.1 ± 0.2 from an O beside a vacancy. Beside a charged defect that was alone, with no free carriers, the shifts would be roughly 0.2 eV higher for each positive charge and lower for each negative one, which can be 100% of them, and that isn't added. The few drawn atoms leave the zero of the shifts with a hole unsure by about 0.04 eV, or 8% of a shift of 0.5 eV. In five defects' cells, a cutoff of 600 eV or four k-points moved r²SCAN's shifts by at most 0.01 eV, or 2% of their mean size. Between gases, such shifts were within about 5% of those of PySCF with all electrons, though each metal had only two or three gases. No larger cell was tried, and no second code has repeated a film.", "lab_check": "Against hydroxyls' measured O 1s shifts in eight crystalline hydroxides and oxyhydroxides, r²SCAN's were 14% (0.16 eV) off on average, mostly too small, which passes our bar of 25%. LAK's and HSE06's were 12% off. In amorphous InGaZnO₄, ZnGa₂O₄ and ZnAl₂O₄, seven separations of O 1s from a metal's line, less the same in that metal's own oxide, were 92% (0.23 eV) off in r²SCAN, which misses that bar, though the sources themselves scatter by 0.1 to 0.3 eV. The shifts of metal–metal bonds in GaSe and InSe had the right sign and were 33% too small, but are too few for a test. No shift at a vacancy or a hydride was checked.", "series": "XPS shifts: perfect cells of amorphous In–Zn oxide (In:Zn = 1:5)", "cell": {"name": "cell 3", "atoms": "In12 Zn60 O78", "side_Å": 12.24, "film's_density_g/cm³": 5.92}, "atoms": [{"line": "In 3d of atom 3", "neighbours": "O at 2.06, 2.09, 2.20, 2.25, 2.30 and 2.31 Å; nearest metal Zn at 2.85 Å", "initial-state_shift_in_r²SCAN_eV": -0.34, "shift_with_the_hole_eV": {"r²SCAN": -0.37, "LAK": -0.36, "HSE06": -0.36}}, {"line": "In 3d of atom 9", "neighbours": "O at 2.13, 2.14, 2.17, 2.18, 2.19 and 2.23 Å; nearest metal Zn at 2.87 Å", "initial-state_shift_in_r²SCAN_eV": -0.54, "shift_with_the_hole_eV": {"r²SCAN": -0.52, "LAK": -0.52, "HSE06": -0.52}}, {"line": "Zn 2p of atom 19", "neighbours": "O at 1.89, 1.95, 1.96 and 2.06 Å; nearest metal Zn at 2.74 Å", "initial-state_shift_in_r²SCAN_eV": -0.11, "shift_with_the_hole_eV": {"r²SCAN": -0.12, "LAK": -0.14, "HSE06": -0.14}}, {"line": "Zn 2p of atom 62", "neighbours": "O at 1.94, 1.95, 1.98 and 2.08 Å; nearest metal Zn at 2.69 Å", "initial-state_shift_in_r²SCAN_eV": 0.12, "shift_with_the_hole_eV": {"r²SCAN": 0.14, "LAK": 0.15, "HSE06": 0.15}}, {"line": "O 1s of atom 73", "neighbours_(and_how_many_O_each_metal_has)": "Zn at 1.93 Å (4 O), Zn at 1.96 Å (4 O), Zn at 2.00 Å (4 O), In at 2.15 Å (5 O)", "initial-state_shift_in_r²SCAN_eV": -0.11, "shift_with_the_hole_eV": {"r²SCAN": -0.07, "LAK": -0.08, "HSE06": -0.07}}, {"line": "O 1s of atom 74", "neighbours_(and_how_many_O_each_metal_has)": "Zn at 1.84 Å (4 O), Zn at 1.98 Å (4 O), Zn at 2.05 Å (5 O), In at 2.16 Å (6 O)", "initial-state_shift_in_r²SCAN_eV": -0.72, "shift_with_the_hole_eV": {"r²SCAN": -0.6, "LAK": -0.61, "HSE06": -0.61}}, {"line": "O 1s of atom 110", "neighbours_(and_how_many_O_each_metal_has)": "Zn at 1.96 Å (4 O), Zn at 1.98 Å (4 O), Zn at 2.06 Å (5 O), In at 2.23 Å (6 O)", "initial-state_shift_in_r²SCAN_eV": -0.18, "shift_with_the_hole_eV": {"r²SCAN": -0.22, "LAK": -0.19, "HSE06": -0.24}}, {"line": "O 1s of atom 120", "neighbours_(and_how_many_O_each_metal_has)": "Zn at 2.00 Å (5 O), Zn at 2.02 Å (5 O), Zn at 2.06 Å (4 O), Zn at 2.17 Å (5 O), In at 2.17 Å (6 O)", "initial-state_shift_in_r²SCAN_eV": -0.68, "shift_with_the_hole_eV": {"r²SCAN": -0.64, "LAK": -0.68, "HSE06": -0.66}}, {"line": "O 1s of atom 131", "neighbours_(and_how_many_O_each_metal_has)": "Zn at 1.93 Å (4 O), Zn at 1.97 Å (4 O), Zn at 1.98 Å (4 O), Zn at 2.04 Å (4 O)", "initial-state_shift_in_r²SCAN_eV": 0.12, "shift_with_the_hole_eV": {"r²SCAN": 0.16, "LAK": 0.16, "HSE06": 0.15}}, {"line": "O 1s of atom 138", "neighbours_(and_how_many_O_each_metal_has)": "Zn at 1.99 Å (5 O), Zn at 2.00 Å (4 O), Zn at 2.01 Å (4 O), Zn at 2.03 Å (4 O)", "initial-state_shift_in_r²SCAN_eV": 0.2, "shift_with_the_hole_eV": {"r²SCAN": 0.15, "LAK": 0.15, "HSE06": 0.16}}, {"line": "O 1s of atom 139", "neighbours_(and_how_many_O_each_metal_has)": "Zn at 1.98 Å (4 O), Zn at 1.98 Å (4 O), In at 2.18 Å (6 O), In at 2.18 Å (6 O)", "initial-state_shift_in_r²SCAN_eV": 0.09, "shift_with_the_hole_eV": {"r²SCAN": 0.01, "LAK": 0.03, "HSE06": 0.04}}, {"line": "O 1s of atom 143", "neighbours_(and_how_many_O_each_metal_has)": "Zn at 1.93 Å (4 O), Zn at 2.04 Å (4 O), Zn at 2.07 Å (4 O), In at 2.18 Å (5 O)", "initial-state_shift_in_r²SCAN_eV": -0.34, "shift_with_the_hole_eV": {"r²SCAN": -0.41, "LAK": -0.4, "HSE06": -0.4}}], "initial-state_shifts_of_all_its_atoms_in_r²SCAN_eV": {"In": {"atoms": 12, "standard_deviation": 0.31, "least": -0.54, "most": 0.5, "mean_by_neighbours,_where_three_or_more_have_them": {"the 6 with 5 O": 0.27, "the 6 with 6 O": -0.27}}, "Zn": {"atoms": 60, "standard_deviation": 0.26, "least": -0.58, "most": 0.78, "mean_by_neighbours,_where_three_or_more_have_them": {"the 53 with 4 O": 0.0, "the 6 with 5 O": -0.15}}, "O": {"atoms": 78, "standard_deviation": 0.29, "least": -0.73, "most": 0.75, "mean_by_neighbours,_where_three_or_more_have_them": {"the 10 with In2Zn2": -0.09, "the 3 with In3Zn": 0.08, "the 28 with InZn3": 0.1, "the 3 with InZn4": -0.1, "the 30 with Zn4": -0.01}}}, "mean_binding_energy_of_O_1s_less_a_metal_line's,_less_the_same_in_its_crystalline_oxide_eV": {"In 3d, against In₂O₃": {"r²SCAN": 0.0, "LAK": -0.04, "HSE06": -0.02}, "Zn 2p, against ZnO": {"r²SCAN": -0.41, "LAK": -0.41, "HSE06": -0.39}}, "mean_seconds_for_one_hole_on_16_vCPUs,_with_the_last_two_starting_from_r²SCAN's_orbitals": {"the start in PBEsol": 149, "r²SCAN": 256, "LAK": 420, "HSE06": 1716}, "run_times": ["r²SCAN ground state, with core levels and field gradients, in VASP (150 atoms): 383 s on 16 vCPUs (AMD EPYC).", "single points with a core hole in r²SCAN, then LAK, then HSE06, in VASP, 12 runs (150 atoms): 1,871 to 3,377 s each on 16 vCPUs (AMD EPYC, Intel Xeon).", "LAK ground state, with core levels and field gradients, in VASP (150 atoms): 459 s on 16 vCPUs (AMD EPYC).", "HSE06 ground state, with core levels and field gradients, in VASP (150 atoms): 2,137 s on 16 vCPUs (AMD EPYC)."]}